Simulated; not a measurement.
{"formula": "CaEu2TeO6", "space_group": "R-3", "property": "band gap", "method": {"name": "HSE06, without phonons or spin–orbit coupling", "program": "our DFT code", "known_error": "In our tests on three rock-salt chalcogenides of divalent europium, HSE06's gap was 1 to 1.5 eV narrower than the measured one, and we have no test on its other compounds."}, "notes": ["With divalent europium this gap depends on the code: VASP's is usually about 0.3 eV narrower than our DFT code's.", "HSE06 with spin–orbit coupling isn't set up here for magnets.", "Spin–orbit coupling, which is left out, may change this gap.", "Coordinates of k are in the reciprocal axes of the conventional cell.", "The remaining notes are on the crystal's structure and ground state.", "r²SCAN can make the volume of a compound of divalent Eu 5% too small.", "Going by its formulas, the lowest mixture of competing phases holds more trivalent Eu than the crystal does. r²SCAN binds that ion too weakly, and so puts the crystal too low against that mixture, by up to about 120 meV per atom.", "r²SCAN puts europium's filled 4f states too high, so the real gap may be much wider than r²SCAN's.", "r²SCAN can choose the wrong magnetic order, or give one to a crystal that really has none."], "caution": "The crystal's structure or ground state is in some doubt; see the notes after the results.", "structure": {"cell": {"a": 5.881, "c": 13.962}, "sites": [["Ca", "3a", 0, 0, 0], ["Eu", "6c", 0, 0, 0.2563], ["Te", "3b", 0, 0, 0.5], ["O", "18f", 0.0367, 0.4388, 0.2468]], "relaxed_in": "r²SCAN", "starting_structure": "a calculated one from the Open Quantum Materials Database"}, "values": {"band_gap_eV": 1.86, "gap_type": "direct", "valence_top_at": "Γ", "conduction_bottom_at": "Γ", "least_direct_gap_eV": 1.86, "band_gap_with_spin_orbit_eV": null}, "ground_state": {"method": "r²SCAN", "program": "our DFT code", "energy_above_hull_meV_per_atom": 108, "band_gap_eV": 0.13, "band_gap_with_spin_orbit_eV": 0.0, "magnetic_order": "ferromagnetic", "kind_of_order_is_decided_in_this_method": false}, "notes_on_the_results": {"notes": ["Both edges belong to the majority spin.", "The valence bands are as high at the zone-boundary point k = (0, 0, 1.5), to within 0.01 eV.", "The remaining notes are on the crystal's structure and ground state.", "Another structure of this formula, one built by analogy with a form of Sr₂CaTeO₆, in space group P2_1/c, lies 11 meV per atom below the crystal.", "The magnetic order is undecided, since the lowest states are too close to rank with confidence.", "The gap depends on the order: in r²SCAN and on the same k-points, another state, with opposed spins and no net moment, has a gap that is 0.13 eV wider."]}, "run_times": {"this_property": ["Our DFT code, HSE06 single point with band energies (10 atoms, 4×4×4 k-mesh, bands at 1 k-point, spin-polarised): 31 s on 16 vCPUs (Intel Xeon)."]}}